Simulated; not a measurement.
{"formula": "SnO1.5S0.5", "space_group": "P4_2/mnm", "property": "random alloy", "of": {"alloy": "Sn(O1-xSx)2", "x": 0.25}, "method": {"name": "r²SCAN on a special quasirandom cell of 126 atoms, at 0 K and without the entropy of mixing; the gap is HSE06's without spin–orbit coupling, self-consistent on one k-point, plus what a dense mesh adds in the end members, and with degenerate band edges averaged", "program": "The DFT code, and icet 4.0 for the arrangement", "known_error": "In our tests on 27 semiconductors to which it gave under 1 eV, HSE06 missed the measured gap by 0.2 eV on average."}, "notes": ["The distances are means over each shared site's 3 nearest atoms in the structure that is given, and leave out any bond that the cell has formed since."], "caution": "Some of these results are doubtful; see the notes after them.", "structure": {"cell": {"a": 5.157, "c": 3.315}, "sites": [["Sn", "2a", 0, 0, 0], [{"O": 0.75, "S": 0.25}, "4f", 0.3083, 0.3083, 0]], "relaxed_in": "r²SCAN", "starting_structure": "one between the relaxed SnO2 and SnS2, both begun in the structure of SnO2, which is a measured one from the Crystallography Open Database"}, "values": {"band_gap_eV": 0.85, "band_gap_with_spin_orbit_eV": null, "gap_type": null, "bowing_at_this_x_eV": null, "end_members_gaps_in_this_structure_eV": {"SnO2": 2.84}, "mixing_energy_meV_per_atom": 182.1, "interaction_parameter_eV_per_shared_site": 1.457, "formation_energy_eV_per_atom": -1.298, "density_g_per_cm3": 5.99, "volume_Å3_per_atom": 14.67, "volume_above_vegards_law_percent": 1.4, "mean_lengths_of_the_given_structures_bonds_Å": {"Sn–O": 2.14, "Sn–S": 2.48}}, "ground_state": {"method": "r²SCAN", "program": "dft", "energy_above_hull_meV_per_atom": 227}, "notes_on_the_results": {"notes": ["The cell didn't keep the structure that is given, since its atoms moved up to 1.2 Å from their sites, so its values are those of a distorted form.", "The valence top has only 7% of its weight at Γ, unlike an end member's, so the gap counts as neither direct nor indirect. It may be narrower in a larger cell.", "The gap with spin–orbit coupling has no value, since the coupling may have inverted r²SCAN's bands, whose gap is 0.31 eV without it. Taken as it stands, the coupling's change of 0.00 eV would give 0.85 eV.", "The bowing has no value, since SnS2 has no gap in this structure.", "By a learned potential, SnS2 would distort in this structure and gain 17 meV per atom. Its energy and volume leave that out, while the alloy's cell was free to distort, so the mixing energy may be too low, and the departure from Vegard's law may be the distortion's.", "Among measured and predicted phases the hull is of SnO2 (P4_2/mnm) and SnS2 (P-3m1), and lies 45 meV per atom below the end members in this structure, from which the mixing energy is taken.", "The structure is the supercell's average, in SnO2's symmetry, and the atoms lie up to 1.22 Å from its sites. A learned potential took the relaxation's first steps, and DFT finished it.", "The formation energy is relative to grey Sn, O₂ molecules and orthorhombic S₈."]}, "run_times": {"this_property": ["r²SCAN single point, 4 runs (6 atoms): from 4 s (72 k-points) to 11 s (168 k-points) on 4 vCPUs, summing to 29 s.", "r²SCAN relaxation (6 atoms, 175 k-points, 5 steps): 5 s on 4 vCPUs (Intel Xeon).", "r²SCAN single point with band energies, 2 runs (6 atoms, 175 k-points): 4 s (bands at 3 k-points) and 9 s (bands at 93 k-points) on 4 vCPUs (Intel Xeon).", "r²SCAN+SOC single point with band energies (6 atoms, 72 k-points, bands at 9 k-points): 6 s on 4 vCPUs (Intel Xeon).", "The learned potential PET-MAD, first guess at the structure, which DFT may not use (6 atoms): 14 s on 4 vCPUs (AMD EPYC).", "r²SCAN single point, 5 runs (6 atoms): from 3 s (80 k-points, light settings) to 6 s (168 k-points) on 4 vCPUs (Intel Xeon), summing to 24 s.", "r²SCAN relaxation (6 atoms, 128 k-points, 5 steps): 7 s on 4 vCPUs (Intel Xeon).", "r²SCAN relaxation (126 atoms, 2×2×2 k-mesh, 6 steps): 3.1 min on 16 vCPUs (Intel Xeon).", "r²SCAN single point with band energies, 4 runs (6 atoms): from 3 s (21 k-points, bands at 3 k-points) to 6 s (144 k-points, bands at 24 k-points) on 4 vCPUs (Intel Xeon), summing to 21 s.", "r²SCAN single point with band energies, 2 runs: 6 s (6 atoms, 144 k-points, bands at 487 k-points) and 2.0 min (126 atoms, 1 k-point, bands at 9 k-points) on 16 vCPUs.", "The learned potential PET-MAD, relaxations of the shaken end members, with the choice of their supercell (126 atoms): 95 s on 4 vCPUs (Intel Xeon).", "HSE06 single point with band energies, 3 runs (6 atoms, bands at 3 k-points): from 6 s (21 k-points) to 10 s (175 k-points) on 16 vCPUs (Intel Xeon), summing to 24 s.", "icet and the learned potential PET-MAD, search for a special quasirandom structure, and its relaxation to start DFT from (126 atoms): 2.2 min on 4 vCPUs (Intel Xeon).", "r²SCAN+SOC single point with band energies (6 atoms, 21 k-points, bands at 3 k-points): 5 s on 4 vCPUs (Intel Xeon).", "r²SCAN+SOC single point with band energies (126 atoms, 1 k-point, bands at 1 k-point): 1.7 min on 16 vCPUs (Intel Xeon).", "HSE06 single point with unfolded bands (126 atoms, 1 k-point, bands at 3 k-points): 30 min on 16 vCPUs (AMD EPYC).", "Together these used 10 vCPU-hours.", "Of these, the runs added for a random alloy's supercell (methods run: r²SCAN, a learned potential, HSE06, r²SCAN+SOC) used 10 vCPU-hours.", "A calculation may also rest on runs that weren't added for it.", "Its runs, timed or not, include those on its pure end members."]}}